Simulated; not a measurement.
{"formula": "C10H8BrN", "space_group": "P2_1/c", "property": "orbital make-up of the electronic states", "method": {"name": "r²SCAN+rVV10, with Löwdin's projections of the states", "program": "our DFT code", "known_error": "In our tests on 61 crystals, our DFT code and VASP agreed within 0.05 eV on a centre and 1 point on a share nine times in ten, but another choice of orbitals often changes a share by 10 to 60% of itself, and typically moves a centre by 0.1 eV, or by 0.3 for an early metal's d and 0.7 for a metal's p."}, "notes": ["Our DFT code projects the states on free atoms' orbitals, made orthogonal by Löwdin's method, and our own script averages over energy, so counts and shares are approximate.", "A shell's centre is the mean energy of the middle 80% of its filled states, over all its element's atoms, and its marks are the means around their 10% and 90% points. Its count includes its share of the bonds, so a formally empty shell has one too.", "Energies are from the valence-band top, and states are counted down to −12 eV. A shell may have gaps between its marks, so its centre is a mean and needn't be a level. Weight in a distant band can pull a mark far out, and the centre too.", "The shares of the highest filled and the lowest empty state are means over any states that are degenerate with them. Those within 0.3 eV can differ, since a flatter band nearby can outweigh that state.", "The rest of the states lies in shells that aren't named, such as most elements' outer s, or in no orbital, as between the atoms.", "These states are calculated without spin–orbit coupling, which would split Br 4p.", "The remaining notes are on the crystal's structure and ground state.", "In a crystal of molecules, the gap in r²SCAN+rVV10 was typically 35 to 45% narrower than by G₀W₀ in our tests."], "caution": "Some of these results are doubtful; see the notes after them.", "values": {"filled_shells": {"C 2p": {"electrons_per_atom": 2.8, "centre_eV": -5.41, "lower_mark_eV": -10.0, "upper_mark_eV": -1.5}, "H 1s": {"electrons_per_atom": 0.6, "centre_eV": -6.73, "lower_mark_eV": -10.4, "upper_mark_eV": -3.9}, "N 2p": {"electrons_per_atom": 4.1, "centre_eV": -5.87, "lower_mark_eV": -9.7, "upper_mark_eV": -0.9}, "Br 4p": {"electrons_per_atom": 5.0, "centre_eV": -3.5, "lower_mark_eV": -6.5, "upper_mark_eV": -2.1}}, "shares_within_0.3_eV_of_the_valence_band_top_percent": {"C 2p": 73, "N 2p": 21, "Br 4p": 3, "H 1s": 1, "the rest": 2}, "shares_within_0.3_eV_of_the_conduction_band_bottom_percent": {"C 2p": 89, "N 2p": 3, "Br 4p": 2, "H 1s": 1, "the rest": 5}, "shares_of_the_highest_filled_state_percent": {"C 2p": 74, "N 2p": 22, "Br 4p": 2, "the rest": 2}, "shares_of_the_lowest_empty_state_percent": {"C 2p": 90, "N 2p": 3, "Br 4p": 1, "H 1s": 1, "the rest": 5}}, "structure": {"cell": {"a": 13.425, "b": 4.067, "c": 16.889, "beta": 118.9}, "sites": [["C", "4e", 0.0524, 0.1809, 0.1593], ["C", "4e", 0.0907, 0.2128, 0.5997], ["C", "4e", 0.1148, 0.2461, 0.7493], ["C", "4e", 0.1891, 0.0328, 0.6311], ["C", "4e", 0.2156, 0.0576, 0.7831], ["C", "4e", 0.2561, 0.5609, 0.2231], ["C", "4e", 0.2764, 0.5108, 0.3766], ["C", "4e", 0.3579, 0.7566, 0.2623], ["C", "4e", 0.3759, 0.6864, 0.412], ["C", "4e", 0.416, 0.6938, 0.8552], ["H", "4e", 0.0251, 0.5372, 0.3666], ["H", "4e", 0.0434, 0.2269, 0.0285], ["H", "4e", 0.0884, 0.1642, 0.2968], ["H", "4e", 0.244, 0.0859, 0.9195], ["H", "4e", 0.3535, 0.5615, 0.6472], ["H", "4e", 0.4239, 0.7343, 0.4841], ["H", "4e", 0.462, 0.0757, 0.2458], ["H", "4e", 0.4933, 0.5478, 0.8828], ["N", "4e", 0.406, 0.6102, 0.7131], ["Br", "4e", 0.2275, 0.5658, 0.0374]], "relaxed_in": "r²SCAN+rVV10", "starting_structure": "a measured one from the Crystallography Open Database"}, "ground_state": {"method": "r²SCAN+rVV10", "program": "our DFT code", "energy_above_hull_meV_per_atom": 238, "magnetic_order": "none"}, "notes_on_the_results": {"notes": ["What a shell has below the lowest energy that is counted, as in the 2s bands of N, O and F, is left out, so its count can be short. That limit may run through a band here, so the marks and centres of C 2p and H 1s may depend on it."]}, "run_times": {"this_property": ["Our DFT code, r²SCAN+rVV10 single point with density of states (80 atoms, 54 k-points, 280-point k-mesh for the density of states): 5.3 min on 16 vCPUs (Intel Xeon)."]}}